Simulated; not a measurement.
{"formula": "FeCoRuSi", "space_group": "F-43m", "property": "magnetic moments under pressure", "method": {"name": "r²SCAN, from cells of slightly less and more volume with the shape and atoms relaxed, at 0 K", "program": "dft", "known_error": "In our tests of r²SCAN on three strongly magnetic metals, the net moment's fall with pressure was within 12% of the measured one in two of them, but three times too small in YFe₂, and in 29 crystals whose d ln m/d ln V was 1 or more, another meta-GGA found no magnetic order in half, and typically differed by a factor of two in the rest."}, "notes": ["The remaining notes are on the crystal's structure and ground state.", "r²SCAN puts the magnetic metals Cr, Fe and Co too low in energy beside many of their compounds, so one that has been made can seem unstable, most of all where that element is among its competing phases.", "r²SCAN can give a metal moments that are too large, or that the real one lacks, and can choose the wrong order."], "structure": {"cell": {"a": 5.755}, "sites": [["Fe", "4a", 0, 0, 0], ["Co", "4c", 0.25, 0.25, 0.25], ["Ru", "4d", 0.75, 0.75, 0.75], ["Si", "4b", 0.5, 0.5, 0.5]], "relaxed_in": "r²SCAN", "starting_structure": "a calculated one from the Open Quantum Materials Database"}, "values": {"log_moment_slope_with_log_volume": 0.28, "hydrostatic_bulk_modulus_GPa": 241}, "ground_state": {"method": "r²SCAN", "program": "dft", "energy_above_hull_meV_per_atom": 29, "magnetic_order": "ferromagnetic"}, "notes_on_the_results": {"notes": ["With 2% less and more volume (steps of 0.02 in ln V), and the shape and atoms relaxed, in the same magnetic order, the pressure changes by +5.02 and −4.62 GPa, which is a bulk modulus of 241 GPa.", "The integral of the spin density's size, which is 1.38 μB per atom, changes by −0.60% when squeezed and by +0.51% when stretched, so d ln m/d ln V is 0.28. The net moment changes by −0.012 and +0.005 μB per formula unit."]}, "run_times": {"this_property": ["r²SCAN relaxation in a fixed cell, 3 runs (4 atoms, 16×16×16 k-mesh, spin-polarised, 1 step): 7 to 9 s each on 16 vCPUs (AMD EPYC), summing to 24 s."]}}